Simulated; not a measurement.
{"formula": "Y5Sc3", "space_group": "P4mm", "property": "orbital make-up of the electronic states", "method": {"name": "r²SCAN, with Löwdin's projections of the states", "program": "our DFT code", "known_error": "In our tests on 61 crystals, our DFT code and VASP agreed within 0.05 eV on a centre and 1 point on a share nine times in ten, but another choice of orbitals often changes a share by 10 to 60% of itself, and typically moves a centre by 0.1 eV, or by 0.3 for an early metal's d and 0.7 for a metal's p."}, "notes": ["Our DFT code projects the states on free atoms' orbitals, made orthogonal by Löwdin's method, and our own script averages over energy, so counts and shares are approximate.", "The remaining notes are on the crystal's structure and ground state.", "r²SCAN can give a metal moments that are too large, or that the real one lacks, and can choose the wrong order."], "caution": "Some of these results are doubtful; see the notes after them.", "values": {"filled_shells": null, "shares_at_the_fermi_level_percent": null}, "structure": {"cell": {"a": 5.133, "c": 9.168}, "sites": [["Y", "1a", 0, 0, 0.0001], ["Y", "1a", 0, 0, 0.4779], ["Y", "1b", 0.5, 0.5, -0.0026], ["Y", "2c", 0.5, 0, 0.7332], ["Sc", "1b", 0.5, 0.5, 0.483], ["Sc", "2c", 0.5, 0, 0.247]], "relaxed_in": "r²SCAN", "starting_structure": "a calculated one from the Alexandria database"}, "ground_state": {"method": "r²SCAN", "program": "our DFT code", "energy_above_hull_meV_per_atom": 81, "magnetic_order": "antiferromagnetic"}, "notes_on_the_results": {"notes": ["A run for this analysis departs from the ground state's: a moment differs by 1.35 μB. So one of the two isn't converged, or they are in different states. For that reason its figures, which follow, don't count as the crystal's values. Filled states per atom, of the shells that this analysis covers, with their centre, and in brackets their mean energies around the 10% and the 90% mark: Y 4d, 2.2 electrons at −0.91 eV (−2.05 to −0.22); Sc 3d, 1.7 electrons at −0.78 eV (−1.80 to −0.18). Energies are from the Fermi level, and states are counted down to −17 eV. A shell may have gaps between its marks, and a little weight in a distant band can pull either one far out. The d shells of Y and Sc are wide enough to take in part of their neighbours' states, so their counts can be too high.", "A run for this analysis departs from the ground state's: a moment differs by 1.35 μB. So one of the two isn't converged, or they are in different states. For that reason its figures, which follow, don't count as the crystal's values. States at the Fermi level, per eV and per atom of each element: Y 4d 0.719 and Sc 3d 0.885. So the states there are 48% Y 4d, 35% Sc 3d and 17% in other orbitals. The d shells of Y and Sc are wide enough to take in part of their neighbours' states, so their shares can be too high. All the states, of both spins, per eV and atom: 0.939 at the Fermi level. Below it they average 1.277 over 0.3 eV and 1.255 over 1.5 eV, and above it 0.970 and 1.601. Within 1.5 eV of the Fermi level, and averaged over about 0.1 eV, that density is highest (2.48) at +1.15 eV. It is lowest (0.85) at the lower end of that range.", "The remaining notes are on the crystal's structure and ground state.", "Against the structure on which the magnetic orders were first compared, the lowest one's relaxation strains the crystal by up to 1.8% and shifts atoms by up to 0.07 Å."]}, "run_times": {"this_property": ["Our DFT code, r²SCAN single point with density of states, 3 runs (16 atoms, 676-point k-mesh for the density of states, spin-polarised): from 4.5 min (147 k-points) to 20 min (363 k-points) on 16 vCPUs (AMD EPYC), summing to 30 min."]}}